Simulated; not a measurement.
{"formula": "CdAl2SeS3", "space_group": "P1", "property": "electric field gradients and quadrupole couplings", "method": {"name": "r²SCAN", "program": "dft", "known_error": "In our tests on 74 crystals, 83 quadrupole couplings of various elements lay typically 10% from the measured ones, and within 25% four times in five, though small ones can be far off."}, "notes": ["The gradients are for atoms at rest. Vzz is the tensor's principal value of largest size. A coupling is the size of eQVzz/h, for the isotope's tabulated quadrupole moment Q (Stone, IAEA, INDC(NDS)-0833, 2021). A site's number counts its element's sites in the structure's order.", "The remaining notes are on the crystal's structure and ground state.", "The gap in r²SCAN is typically 20 to 30% too narrow, by our tests."], "structure": {"cell": {"a": 5.623, "b": 5.688, "c": 6.467, "alpha": 115, "beta": 115.12, "gamma": 90.73}, "sites": [["Cd", "1a", 0, 0, 0], ["Al", "1a", 0.5072, 0.4924, 1.0004], ["Al", "1a", 0.7615, 0.2574, 0.5093], ["Se", "1a", 0.4109, 0.8642, 0.285], ["S", "1a", 0.1349, 0.1506, 0.7373], ["S", "1a", 0.6126, 0.5847, 0.7377], ["S", "1a", 0.8573, 0.3916, 0.2651]], "relaxed_in": "r²SCAN", "starting_structure": "a calculated one from the Open Quantum Materials Database"}, "values": {"sites": {"Cd": {"Vzz_1e21_V_per_m2": 4.48, "asymmetry": 0.35}, "Al1": {"Vzz_1e21_V_per_m2": 0.4, "asymmetry": 0.61, "Vzz_axis": "at 57° to its shortest bond (to S)", "isotope": "27Al", "quadrupole_coupling_size_MHz": 1.43, "highest_NQR_line_MHz": 0.402}, "Al2": {"Vzz_1e21_V_per_m2": 0.45, "asymmetry": 0.14, "Vzz_axis": "at 63° to its shortest bond (to S)", "isotope": "27Al", "quadrupole_coupling_size_MHz": 1.58, "highest_NQR_line_MHz": 0.472}, "Se": {"Vzz_1e21_V_per_m2": -13.2, "asymmetry": 0.36}, "S1": {"Vzz_1e21_V_per_m2": -7.26, "asymmetry": 0.26, "isotope": "33S", "quadrupole_coupling_size_MHz": 12.2, "highest_NQR_line_MHz": 6.16}, "S2": {"Vzz_1e21_V_per_m2": -7.3, "asymmetry": 0.3, "isotope": "33S", "quadrupole_coupling_size_MHz": 12.2, "highest_NQR_line_MHz": 6.21}, "S3": {"Vzz_1e21_V_per_m2": -7.03, "asymmetry": 0.3, "isotope": "33S", "quadrupole_coupling_size_MHz": 11.8, "highest_NQR_line_MHz": 5.99}}}, "ground_state": {"method": "r²SCAN", "program": "dft", "energy_above_hull_meV_per_atom": 3, "magnetic_order": "none"}, "notes_on_the_results": {"notes": ["By Löwdin's projections, Al1's p orbital along the axis of Vzz holds 0.55 electrons, and the two across it 0.53 each on average; Al2's p orbital along the axis of Vzz holds 0.56 electrons, and the two across it 0.54 each on average. These counts move charge from anions to cations, so they compare only between sites with like neighbours, and to about 0.03 electron. In our tests an imbalance of under 0.2 electron followed the gradient poorly."]}, "run_times": {"this_property": ["r²SCAN single point with electric field gradients (7 atoms, 280 k-points): 13 s on 16 vCPUs (Intel Xeon).", "r²SCAN single point (7 atoms, 280 k-points): 17 s on 16 vCPUs (Intel Xeon).", "Together these used 8.0 vCPU-minutes."]}}